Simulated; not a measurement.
{"guest": "Ge", "face": "ε-TaN(10-11)", "about": "Ge in place of N, from the face inwards. That bears on whether it gathers at the face of a growing film of TaN, or is buried in it. The face was cut from the crystal with a = 5.21, c = 2.91 Å, with N outermost.", "method": "Plane-wave PAW DFT in VASP 6.6.1, with its usual datasets at 450 eV. rev-vdW-DF2 made the structures, from the proposals of the learned potential PET-MAD. RPBE, BEEF-vdW and r²SCAN+rVV10 are single points on those, with all lengths scaled to each one's own lattice. The face is an ideal one, in a small cell with no other defect, and energies are electronic unless they say otherwise. The slab is Ta45N45, 11.6 Å thick with its lowest 33 atoms held, in a cell of 0.84 nm² by 25.2 Å. Its k-mesh is 2×2 shifted for structures and 4×4 shifted for energies, which are extrapolated from a Gaussian smearing of 0.2 eV, and have a dipole correction. The slab's runs have no spin, and each state was tested for a magnet from one start in rev-vdW-DF2. Against rev-vdW-DF2's, lengths are +0.8% in RPBE, +0.4% in BEEF-vdW, -0.2% in r²SCAN+rVV10. The guest is counted from solid Ge, and the atom that it replaces from NH3 less 3/2 H2, in the gas, which needn't be in equilibrium with this compound.", "search": "One N atom was replaced in each of 4 of its planes. At each site, PET-MAD relaxed 32 starts up to 1.5 Å off the site, and DFT the lowest one or two that stayed within 2.4 Å of it and left the other atoms on theirs. Any structure in which whole planes of the film had slid was set aside, even if lower, since these values are for the unfaulted film. The guest may be lower between the atoms, on top of the face, or where a neighbour has filled the site, none of which is sought here, and nor is any barrier.", "known_errors": ["Our check against measurements, mostly quoted ones, had only lone atoms in pure metals, with no halogen and only two on a lattice site. It added the interstitials' zero-point energies. For the deepest H's energy against the enthalpy of solution in the bulk, in 14 cases (H), rev-vdW-DF2 was off by a mean 0.11 eV (24% of their mean size), and by 21% in the changes between them, which met our mark. The first figure is 42% in RPBE, 52% in BEEF-vdW and 23% in r²SCAN+rVV10. For the face's state against the deepest, beside the enthalpy of segregation, in 15 cases (C, S, Si and H), rev-vdW-DF2 was off by a mean 0.29 eV (23% of their mean size), and by 56% in the changes between them, which missed our mark. The first figure is 25% in RPBE, 25% in BEEF-vdW and 30% in r²SCAN+rVV10. Those on a lattice site were off by 0.70 eV (50%) and 0.75 eV (79%), against measurements that we had marked beforehand as weak.", "In random samples, the differences between a case's states and tops moved by a mean 0.01 eV (1% of their mean size) and at most 0.10 eV, in 174 cases, with two more k-points each way in rev-vdW-DF2. Lone atoms' formation energies then moved by a mean 0.01 eV (1% of their mean size) and at most 0.14 eV, in 171 cases. The Bader charges' grid wasn't tested.", "Our DFT code, a second code with its own datasets, differed on the energies between states and tops by a mean 0.02 eV (1% of their mean size) and at most 0.14 eV, in 122 cases, and in r²SCAN+rVV10 by a mean 0.02 eV (1% of their mean size) and at most 0.15 eV, in 122 cases. It didn't repeat the formation energies.", "On lattice sites, a larger slab moved those differences in rev-vdW-DF2 by a mean 0.11 eV (13% of their mean size) and at most 0.53 eV, in 18 cases, and the formation energies by a mean 0.09 eV (5% of their mean size) and at most 0.59 eV, in 20 cases.", "Between the atoms, a larger slab moved those differences in rev-vdW-DF2 by a mean 0.08 eV (4% of their mean size) and at most 0.37 eV, in 9 cases, and the formation energies by a mean 0.05 eV (4% of their mean size) and at most 0.20 eV, in 9 cases.", "With three times the starts, on the same potential, 1 of 119 states and 1 of 15 tops were new or over 0.05 eV lower."], "sites": [{"site_under_the_outermost_atoms_Å": 0.0, "the_guest_lies": "beside or over the vacancy, rather than in it", "formation_energy_eV": {"rev-vdW-DF2": 1.46, "RPBE": 1.05, "BEEF-vdW": 1.29, "r²SCAN+rVV10": 1.52, "range": "0.47 eV, 35% of their mean size", "signs": "agree"}, "energy_over_that_at_4.8_Å_eV": {"rev-vdW-DF2": -4.96, "RPBE": -4.71, "BEEF-vdW": -4.9, "r²SCAN+rVV10": -5.03, "range": "0.32 eV, 7% of their mean size", "signs": "agree"}, "in_rev-vdW-DF2": {"move_off_the_site_Å": 1.08, "height_over_the_clean_face's_outermost_atoms_Å": 1.06, "nearest_neighbours_Å": {"Ta": [2.54, 2.59, 3.0]}, "bader_charge_e": -0.66, "largest_move_of_a_film_atom_Å": 0.12, "it_and_its_neighbours_Å": "Ge 0.00 0.00 1.06; Ta -0.43 -1.91 -0.56; Ta 1.58 0.65 -0.89; Ta -1.81 0.56 -1.26"}}, {"site_under_the_outermost_atoms_Å": 0.8, "the_guest_lies": "beside or over the vacancy, rather than in it", "formation_energy_eV": {"rev-vdW-DF2": 1.5, "RPBE": 1.05, "BEEF-vdW": 1.34, "r²SCAN+rVV10": 1.58, "range": "0.53 eV, 39% of their mean size", "signs": "agree"}, "energy_over_that_at_4.8_Å_eV": {"rev-vdW-DF2": -4.92, "RPBE": -4.71, "BEEF-vdW": -4.85, "r²SCAN+rVV10": -4.97, "range": "0.26 eV, 5% of their mean size", "signs": "agree"}, "in_rev-vdW-DF2": {"move_off_the_site_Å": 1.4, "height_over_the_clean_face's_outermost_atoms_Å": 0.51, "nearest_neighbours_Å": {"N": [2.38], "Ta": [2.57, 2.67, 2.73]}, "bader_charge_e": -0.49, "largest_move_of_a_film_atom_Å": 0.19, "it_and_its_neighbours_Å": "Ge 0.00 0.00 0.51; N 0.55 -2.26 0.00; Ta 1.56 1.76 -0.52; Ta -1.94 1.22 -0.87; Ta -1.06 -1.77 -1.27"}}, {"site_under_the_outermost_atoms_Å": 2.4, "the_guest_lies": "in the site", "formation_energy_eV": {"rev-vdW-DF2": 5.98, "RPBE": 5.41, "BEEF-vdW": 5.79, "r²SCAN+rVV10": 6.14, "range": "0.73 eV, 13% of their mean size", "signs": "agree"}, "energy_over_that_at_4.8_Å_eV": {"rev-vdW-DF2": -0.44, "RPBE": -0.35, "BEEF-vdW": -0.4, "r²SCAN+rVV10": -0.41, "range": "0.09 eV, 23% of their mean size", "signs": "agree"}, "in_rev-vdW-DF2": {"move_off_the_site_Å": 0.21, "height_over_the_clean_face's_outermost_atoms_Å": -2.22, "nearest_neighbours_Å": {"Ta": [2.33, 2.37, 2.42, 2.42, 2.44], "N": [2.62, 2.79]}, "bader_charge_e": -0.71, "largest_move_of_a_film_atom_Å": 0.44, "it_and_its_neighbours_Å": "Ge 0.00 0.00 -2.22; Ta 1.84 0.61 -3.50; Ta 0.64 -1.05 -0.19; Ta -1.02 1.83 -1.00; Ta -1.86 0.37 -3.72; Ta -0.31 -2.34 -2.83; N 0.67 0.95 0.14; N -1.10 2.35 -3.24"}}, {"site_under_the_outermost_atoms_Å": 4.8, "the_guest_lies": "in the site", "formation_energy_eV": {"rev-vdW-DF2": 6.42, "RPBE": 5.76, "BEEF-vdW": 6.19, "r²SCAN+rVV10": 6.56, "range": "0.80 eV, 13% of their mean size", "signs": "agree"}, "in_rev-vdW-DF2": {"move_off_the_site_Å": 0.14, "height_over_the_clean_face's_outermost_atoms_Å": -4.75, "nearest_neighbours_Å": {"Ta": [2.3, 2.38, 2.39, 2.39, 2.4]}, "bader_charge_e": -0.9, "largest_move_of_a_film_atom_Å": 0.34, "it_and_its_neighbours_Å": "Ge 0.00 0.00 -4.75; Ta 1.84 0.70 -5.93; Ta -0.98 1.82 -3.56; Ta -0.32 -2.31 -5.29; Ta 0.60 -0.99 -2.65; Ta -1.86 0.44 -6.19"}}], "doubts": ["Some of these results are doubtful; see the notes after them."], "notes_on_the_results": {"doubts": ["The state at 0.0 Å isn't the lowest that was found. A structure with the guest over 2.4 Å from the site lies 0.52 eV lower, in rev-vdW-DF2 on the structures' mesh, and such structures weren't sought for themselves."]}, "run_times": ["rev-vdW-DF2 single points on a crystal at several volumes in VASP, 2 runs (2 to 6 atoms): 472 to 756 s each on 16 vCPUs (AMD EPYC).", "RPBE single points on a crystal at several volumes in VASP, 2 runs (2 to 6 atoms): 40 to 100 s each on 16 vCPUs (AMD EPYC).", "BEEF-vdW single points on a crystal at several volumes in VASP, 2 runs (2 to 6 atoms): 414 to 478 s each on 16 vCPUs (AMD EPYC).", "r²SCAN+rVV10 single points on a crystal at several volumes in VASP, 2 runs (2 to 6 atoms): 207 to 345 s each on 16 vCPUs (AMD EPYC, Intel Xeon).", "a search with the learned potential PET-MAD, 5 runs (90 atoms): 70 to 95 s each on 16 vCPUs (AMD EPYC).", "rev-vdW-DF2 relaxation of a slab in VASP, with the learned potential PET-MAD choosing the steps, 7 runs (90 atoms): 694 to 1,016 s each on 16 vCPUs (AMD EPYC, Intel Xeon).", "rev-vdW-DF2 single point on a slab in VASP, with Bader's charges by critic2, 5 runs (90 atoms): 895 to 1,307 s each on 16 vCPUs (AMD EPYC, Intel Xeon).", "RPBE, BEEF-vdW and r²SCAN+rVV10 single points on a slab in VASP, 5 runs (90 atoms): 4,151 to 6,559 s each on 16 vCPUs (AMD EPYC, Intel Xeon).", "rev-vdW-DF2 test for spin in VASP, 5 runs (90 atoms): 1,275 to 9,267 s each on 16 vCPUs (AMD EPYC, Intel Xeon).", "rev-vdW-DF2 relaxation of a molecule, and its single points in four functionals, in VASP, 2 runs (2 to 4 atoms): 132 to 197 s each on 16 vCPUs (AMD EPYC, Intel Xeon)."]}